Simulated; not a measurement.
{"formula": "Ba4CaMg3", "space_group": "Pmmm", "property": "optical response and colour of a metal", "method": {"name": "r²SCAN", "program": "dft", "known_error": "In our tests on 21 metals, its reflectance near 633 nm missed the measured one by 4 percentage points in the median, but by 19 to 28 in copper, TiN and AuAl₂, and in an earlier test by 38 in VN."}, "notes": ["The spectrum is that of independent particles, without local fields or spin–orbit coupling. The free electrons' damping isn't calculated, but taken as 0.1 eV. The transitions between bands are smeared by 0.1 eV, and their lifetimes, which would smooth peaks and dips, are left out.", "A reflectance is a flat surface's at normal incidence, and the colour is that of its mirror reflection in daylight. They and ε are means over polarisations. The film is free-standing and has that mean ε, and the sunlight is AM1.5G. The sphere is far smaller than the wavelength, and a value for a range is a mean over photon energy. The dip is the lowest clear local minimum from 390 to 750 nm, and its place is only rough.", "The lowest plasmon is taken as the first energy at which ε₁ rises through zero with an ε₂ under 2, or under 5 if that zero is sharp. The strongest peak of energy loss can lie far higher."], "values": {"unscreened_plasma_energy_of_free_electrons_eV": 2.59, "least_unscreened_plasma_energy_over_polarisations_eV": 2.25, "polarisation_of_plasmon_and_onset": "along a", "lowest_plasmon_eV": 7.11, "interband_onset_eV": null, "reflectance_percent": {"450 nm": 46, "550 nm": 48, "633 nm": 51, "650 nm": 55}, "permittivity_at_633_nm": {"ε1": -3.7, "ε2": 7.7}, "dip_in_reflectance": {"wavelength_nm": 460, "reflectance_percent": 45}, "interband_ε2": {"0.5 eV": 60, "0.75 eV": 38, "1 eV": 26, "1.25 eV": 16, "1.5 eV": 12, "2 eV": 7.6, "3 eV": 6.8, "5 eV": 1.8}, "plasmonic_quality_−ε1/ε2_at_633_nm": 0.48, "colour_CIELAB": {"L*": 75, "a*": 0, "b*": 1, "C*": 1}, "sunlight_absorbed_by_an_opaque_piece_percent": 41, "daylight_through_a_10_nm_film_percent": 44, "width_of_hyperbolic_range_eV": 0.0, "absorption_of_a_small_sphere_in_water_um2_per_um3": {"400 to 700 nm": 34, "700 to 1350 nm": 9.0}, "mean_interband_ε2_from_800_to_2500_nm": 28}, "structure": {"cell": {"a": 4.502, "b": 6.3, "c": 12.626}, "sites": [["Ba", "1a", 0, 0, 0], ["Ba", "1c", 0, 0, 0.5], ["Ba", "2r", 0, 0.5, 0.2652], ["Ca", "1f", 0.5, 0.5, 0], ["Mg", "1h", 0.5, 0.5, 0.5], ["Mg", "2s", 0.5, 0, 0.2406]], "relaxed_in": "r²SCAN", "starting_structure": "a calculated one from the Alexandria database"}, "ground_state": {"method": "r²SCAN", "program": "dft", "energy_above_hull_meV_per_atom": 54, "magnetic_order": "none"}, "notes_on_the_results": {"notes": ["The free electrons' plasma energy is 2.59 eV (3.0 along a, 2.5 along b and 2.2 along c). The plasmon is given for light polarised along a, where the crystal conducts best. With the transitions between bands, the lowest plasmon lies at 7.11 eV, where that polarisation's ε₁ rises through zero and ε₂, with the free electrons' part, is 0.57. By axis, the lowest plasmons are: 7.11 eV along a, none under 8 eV along b and 7.67 eV along c.", "For light polarised along a, the ε₂ of the transitions between bands is already over 1 at 0.3 eV, the lowest energy that is looked at, so no onset is given. A clear window, in which it stays under 1 just above the plasmon, is looked for only where the plasmon lies under 5 eV.", "At 633 nm, depending on the polarisation, it reflects 50% along a, 50% along b and 54% along c, a contrast of 4 points.", "Between 0.5 and 5 eV, a small sphere of it in water absorbs with its most prominent peak at 4.96 eV, where its cross-section for each volume is 173 μm² per μm³ and ε is −2.1 + 1.8i. The sphere's plasmon needs ε₁ near −3.5 and a small ε₂.", "From 7.12 eV to 7.40 eV, ε₁ is negative for one polarisation and positive for another, and that is the widest of several such stretches. But to count as hyperbolic it has to be larger in size than ε₂ in both, and no such range is 0.05 eV wide. Within that stretch it comes nearest at 7.20 eV, where ε is 0.06 + 0.68i along a, −0.13 + 0.68i along b and −0.25 + 0.66i along c."]}, "run_times": {"this_property": ["r²SCAN single point with independent-particle optics (8 atoms, 180 k-points, 90-point k-mesh for the optics, 160 bands, k·p interpolation between the k-points): 1.7 min on 4 vCPUs (AMD EPYC)."]}}